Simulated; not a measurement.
{"material": "P6₃/mmc NiSb(10-11) on P6₃/mmc Ta₄AlC₃(0001)", "family": "joints between two conductors", "design": {"substrate": "Ta4AlC3", "film": "NiSb", "fit": 1}, "method": "One abrupt interface between two stoichiometric slabs in vacuum, at 0 K, with the film strained to the substrate. Indices are on the axes of each space group's standard setting. Each crystal was relaxed beforehand in r²SCAN+rVV10 in VASP. The learned potential PET-MAD ranked its faces and endings, and with D3 chose the arrangement, and but for magnetic metals and some other magnets set the film's thinning and inner displacements and each slab's far face, which DFT holds as they are. r²SCAN+rVV10 in our DFT code (PAW, 480 eV, dipole correction) relaxed up to 6 Å on each side of the interface, and the same atoms of each slab alone, for up to three pairs of endings. The values are those of the pair with the highest work of separation less the cost of its two cuts, which is the potential's less what the bare slabs gain in DFT.", "check_against_measurements": {"summary": "The works were compared with published values for 30 pairs. The 6 pairs of solid elements, whose values rest on estimated surface energies, were 0.27 J/m² off (root mean square), but the 24 of a metal on a carbide, nitride or boride, mostly measured as liquid drops and then raised by 28% (the median by which the solid metals' calculated surface energies exceed their liquids' measured surface tensions), were 1.3 J/m² too high on average, and their differences hardly beat predicting none (1.15 against 1.26 J/m²). The work functions of 41 faces, nearly all of elements, were 0.31 eV off, and 0.11 eV too low on average. Works between other compounds, and the distance, are unchecked. About a fifth of the library was added after this comparison: most of its magnets, ordered alloys and semimetals, every crystal of over 24 atoms, and those with Pr, Nd or a noble gas.", "properties": {"work of separation": {"bar": "missed, with an error in a change of 1.18 J/m², against a bar of 0.45 and 1.44 for predicting no change", "least_change_taken_as_resolved": "1.45 J/m²"}, "contact potential": {"bar": "missed, with an error in a change of 0.41 eV, against a bar of 0.30 and 0.82 for predicting no change", "least_change_taken_as_resolved": "0.45 eV"}}}, "warnings": ["Nothing tests how far the two crystals would react in time, or whether this interface could be grown. Other faces, endings or oxygen contents can give very different values."], "substrate": {"formula": "Ta4AlC3", "space_group": "P6_3/mmc", "lattice_lengths_A": [3.118, 3.118, 24.13], "face": "(0001)", "cells_in_the_ending": 1, "outer_planes_before_relaxing": "Ta, C at 1.2 Å, Ta at 2.5 Å", "on_the_relaxed_bare_face": "each element's outermost atom lies at a depth of 0.0 Å for Ta, 1.2 Å for C and 9.8 Å for Al", "bare_work_function_eV": 4.94}, "film": {"formula": "NiSb", "space_group": "P6_3/mmc", "lattice_lengths_A": [3.915, 3.915, 5.102], "face": "(10-11)", "cells_in_the_ending": 1, "outer_planes_before_relaxing": "Ni, NiSb at 1.3 Å, Sb at 1.6 Å, Ni at 2.8 Å", "on_the_relaxed_bare_face": "each element's outermost atom lies at a depth of 0.0 Å for Ni and 0.7 Å for Sb", "note": "The lattice lengths are the unstrained crystal's, and the bare levels the strained film's.", "bare_work_function_eV": 4.38}, "fit": "3 cells of NiSb(10-11) on 8 of Ta₄AlC₃(0001), with [11-2-3] along [11-20], in 67.4 Å² and 124 atoms; the film is strained by −1.6% and −4.8% in the plane and +3.3% along its normal", "values": {"work_of_separation_J_per_m2": 3.61, "shortest_distance_across_A": 2.39, "contact_potential_eV": -0.56}, "standard_errors": {"work_of_separation_J_per_m2": 0.04, "contact_potential_eV": 0.26, "shortest_distance_across_A": 0.05}, "definitions": {"work_of_separation_J_per_m2": "The energy to part the interface into two relaxed slabs, with the film still strained.", "shortest_distance_across_A": "The shortest distance between an atom of the substrate and one of the film.", "contact_potential_eV": "The film's work function less the substrate's, on the bare faces that join.", "standard_errors": "Rough allowances for tied endings, a field in a slab, charge in r²SCAN's bands or a semimetal's gap on the k-mesh. They aren't statistical, and leave out the method's own error."}, "search": ["the learned potential PET-MAD, with D3's dispersion, relaxed 64 placings of 4 pairs of endings, and has a work of separation of 4.00 J/m² for this one", "Ta₄AlC₃ ends, before relaxing and in one cell of its face, in Ta, C at 1.2 Å, Ta at 2.5 Å", "NiSb ends, before relaxing and in one cell of its face, in Ni, NiSb at 1.3 Å, Sb at 1.6 Å, Ni at 2.8 Å"], "other_endings": ["in the same DFT with Ta₄AlC₃ ending in Al, Ta at 2.2 Å, which ranks 0.11 J/m² behind: contact potential −0.04 eV and work of separation 3.53 J/m², with a bare work function of 4.42 eV for Ta₄AlC₃ and Ni–Al nearest across (its joined cell's furthest atom, of Al, moved 0.68 Å)", "in the same DFT with NiSb ending in NiSb, Sb at 0.5 Å, Ni at 1.6 Å, NiSb at 2.9 Å, which ranks 0.39 J/m² behind: contact potential −0.25 eV and work of separation 3.22 J/m², with a bare work function of 4.69 eV for NiSb and Ni–Ta nearest across (its joined cell's furthest atom, of Sb, moved 0.23 Å)", "another pair of endings ties with the first, in this ranking or in the potential's alone, so its values could have come first"], "bonding": "shortest distance across 2.39 Å (Ni–Ta, the film's atom first); contacts within 1.17 times their covalent radii and 0.7 Å of both atoms' shortest: Ni–Ta 17.8 per nm² at 2.39–3.23 Å, Sb–Ta 7.4 per nm² at 2.84–3.49 Å", "structure": {"cell_A": [[-6.237, 0.0, 0.0], [3.118, -10.803, 0.0], [0.0, 0.0, 38.4]], "symbols": "Al Ta C Ta C Ta C Ta Al Ta C Ta C Ta C Ta Al Ta C Ta C Ta C Ta Al Ta C Ta C Ta C Ta Al Ta C Ta C Ta C Ta Al Ta C Ta C Ta C Ta Al Ta C Ta C Ta C Ta Al Ta C Ta C Ta C Ta Sb Ni Sb Ni Sb Ni Sb Ni Sb Ni Sb Ni Sb Ni Sb Ni Sb Ni Sb Ni Sb Ni Sb Ni Sb Ni Sb Ni Sb Ni Sb Ni Sb Ni Sb Ni Sb Ni Sb Ni Sb Ni Sb Ni Sb Ni Sb Ni Sb Ni Sb Ni Sb Ni Sb Ni Sb Ni Sb Ni", "substrate_atoms": 64, "positions_from_the_learned_potential_A": [[0.0, -7.21, 6.79], [-1.56, -8.1, 8.98], [-1.56, -6.3, 10.17], [-0.0, -7.2, 11.46], [-1.56, -8.1, 12.78], [-1.54, -6.29, 14.11], [-0.0, -7.19, 15.44], [-1.57, -8.11, 16.52], [-1.56, -4.51, 6.79], [-3.12, -5.4, 8.98], [-3.12, -3.6, 10.17], [-1.56, -4.5, 11.46], [-3.12, -5.41, 12.78], [-3.13, -3.62, 14.1], [-1.52, -4.51, 15.37], [-3.08, -5.37, 16.58], [-3.12, -1.8, 6.79], [-4.68, -2.7, 8.98], [-4.68, -0.9, 10.17], [-3.12, -1.8, 11.46], [-4.67, -2.7, 12.77], [-4.67, -0.9, 14.1], [-3.15, -1.82, 15.35], [-4.72, -2.68, 16.64], [-3.12, -7.21, 6.79], [1.56, -8.1, 8.98], [1.56, -6.3, 10.17], [-3.12, -7.2, 11.46], [1.56, -8.09, 12.78], [1.54, -6.29, 14.15], [-3.12, -7.19, 15.39], [1.55, -8.11, 16.59], [-4.68, -4.51, 6.79], [-0.0, -5.4, 8.98], [-0.0, -3.6, 10.17], [-4.68, -4.5, 11.46], [0.01, -5.4, 12.77], [0.04, -3.62, 14.1], [-4.68, -4.49, 15.46], [0.01, -5.42, 16.71], [0.0, -1.8, 6.79], [-1.56, -2.7, 8.98], [-1.56, -0.9, 10.17], [-0.0, -1.8, 11.46], [-1.56, -2.71, 12.78], [-1.57, -0.89, 14.09], [0.02, -1.77, 15.35], [-1.54, -2.72, 16.44], [1.56, -9.91, 6.79], [-0.0, -10.8, 8.98], [-0.0, -9.0, 10.17], [1.56, -9.9, 11.46], [0.0, -10.79, 12.77], [0.01, -8.99, 14.11], [1.53, -9.92, 15.37], [-3.13, -0.04, 16.59], [-1.56, -9.91, 6.79], [3.11, -10.8, 8.98], [-3.12, -9.0, 10.17], [-1.56, -9.9, 11.46], [3.11, -10.8, 12.77], [-3.14, -9.0, 14.1], [-1.55, -9.91, 15.37], [-3.12, -10.78, 16.55], [2.08, -10.25, 31.61], [-3.15, -0.78, 31.05], [-5.24, -2.12, 31.04], [-1.11, -1.4, 29.8], [-3.26, -0.71, 28.59], [-5.37, -2.02, 28.36], [2.9, -10.52, 28.1], [-3.4, -2.64, 26.88], [-5.54, -1.94, 25.72], [2.73, -10.45, 25.45], [-2.5, -0.96, 25.17], [-4.64, -0.28, 23.99], [2.6, -10.38, 22.81], [-2.65, -0.86, 22.5], [-4.77, -2.22, 22.31], [-0.64, -1.51, 21.11], [-2.79, -0.79, 19.88], [-4.89, -2.15, 19.77], [-2.7, -10.7, 19.39], [-2.97, -2.77, 18.42], [-3.12, -6.65, 31.61], [1.0, -7.98, 31.05], [-1.08, -9.32, 31.04], [-3.19, -8.6, 29.8], [0.9, -7.91, 28.59], [-1.21, -9.22, 28.36], [-2.3, -6.92, 28.1], [0.76, -9.84, 26.88], [-1.38, -9.15, 25.72], [-2.46, -6.85, 25.45], [1.66, -8.16, 25.17], [-0.48, -7.48, 23.99], [-2.62, -6.82, 22.79], [1.5, -8.11, 22.55], [-0.64, -9.39, 22.27], [-2.7, -8.73, 20.99], [1.22, -8.07, 20.0], [-0.8, -9.26, 18.72], [-1.86, -6.94, 19.09], [1.45, -9.95, 18.42], [-2.08, -3.05, 31.61], [-4.19, -4.38, 31.05], [-0.04, -5.72, 31.04], [-2.15, -5.0, 29.8], [-4.3, -4.31, 28.59], [-0.17, -5.62, 28.36], [-1.26, -3.32, 28.1], [1.8, -6.24, 26.88], [-0.34, -5.55, 25.72], [-1.42, -3.25, 25.45], [-3.54, -4.56, 25.17], [0.56, -3.88, 23.99], [-1.58, -3.17, 22.8], [-3.68, -4.52, 22.58], [0.41, -5.79, 22.3], [-1.72, -5.1, 21.12], [-3.86, -4.45, 19.97], [0.19, -5.7, 19.75], [-0.59, -3.46, 18.99], [-4.23, -6.39, 18.41]], "relaxed_positions_A": [[0.0, -7.21, 6.79], [-1.56, -8.1, 8.98], [-1.56, -6.3, 10.17], [-0.0, -7.2, 11.46], [-1.57, -8.1, 12.78], [-1.54, -6.28, 14.12], [-0.01, -7.2, 15.44], [-1.57, -8.11, 16.56], [-1.56, -4.51, 6.79], [-3.12, -5.4, 8.98], [-3.12, -3.6, 10.17], [-1.56, -4.5, 11.46], [-3.12, -5.41, 12.78], [-3.12, -3.6, 14.11], [-1.53, -4.5, 15.4], [-3.1, -5.39, 16.59], [-3.12, -1.8, 6.79], [-4.68, -2.7, 8.98], [-4.68, -0.9, 10.17], [-3.12, -1.8, 11.46], [-4.67, -2.7, 12.78], [-4.68, -0.9, 14.12], [-3.14, -1.8, 15.37], [-4.69, -2.66, 16.62], [-3.12, -7.21, 6.79], [1.56, -8.1, 8.98], [1.56, -6.3, 10.17], [-3.12, -7.2, 11.46], [1.56, -8.09, 12.78], [1.55, -6.3, 14.16], [-3.12, -7.19, 15.41], [1.53, -8.11, 16.63], [-4.68, -4.51, 6.79], [-0.0, -5.4, 8.98], [-0.0, -3.6, 10.17], [-4.68, -4.5, 11.46], [0.0, -5.4, 12.78], [0.01, -3.61, 14.12], [-4.68, -4.48, 15.46], [0.01, -5.41, 16.67], [0.0, -1.8, 6.79], [-1.56, -2.7, 8.98], [-1.56, -0.9, 10.17], [-0.0, -1.8, 11.46], [-1.56, -2.71, 12.78], [-1.55, -0.89, 14.11], [0.01, -1.78, 15.39], [-1.56, -2.71, 16.5], [1.56, -9.91, 6.79], [-0.0, -10.8, 8.98], [-0.0, -9.0, 10.17], [1.56, -9.9, 11.46], [-0.0, -10.8, 12.78], [-0.01, -8.99, 14.13], [1.53, -9.91, 15.38], [-3.13, -0.02, 16.62], [-1.56, -9.91, 6.79], [3.11, -10.8, 8.98], [-3.12, -9.0, 10.17], [-1.56, -9.9, 11.46], [3.12, -10.8, 12.78], [-3.13, -8.99, 14.12], [-1.56, -9.9, 15.38], [-3.13, -10.77, 16.58], [2.08, -10.31, 31.67], [-3.16, -0.84, 31.11], [-5.24, -2.18, 31.1], [-1.11, -1.46, 29.86], [-3.26, -0.77, 28.65], [-5.37, -2.08, 28.42], [2.89, -10.59, 28.16], [-3.4, -2.7, 26.95], [-5.55, -2.01, 25.79], [2.73, -10.52, 25.51], [-2.51, -1.02, 25.23], [-4.64, -0.34, 24.05], [2.6, -10.43, 22.86], [-2.66, -0.91, 22.55], [-4.78, -2.27, 22.36], [-0.67, -1.57, 21.14], [-2.81, -0.81, 19.93], [-4.92, -2.18, 19.81], [-2.69, -10.73, 19.42], [-2.98, -2.79, 18.49], [-3.12, -6.71, 31.67], [1.0, -8.04, 31.11], [-1.08, -9.38, 31.1], [-3.19, -8.66, 29.86], [0.89, -7.97, 28.65], [-1.22, -9.28, 28.42], [-2.31, -6.99, 28.16], [0.75, -9.9, 26.95], [-1.39, -9.21, 25.79], [-2.47, -6.92, 25.51], [1.65, -8.22, 25.23], [-0.48, -7.54, 24.05], [-2.61, -6.86, 22.83], [1.51, -8.16, 22.62], [-0.65, -9.44, 22.31], [-2.72, -8.74, 21.03], [1.24, -8.09, 20.05], [-0.79, -9.28, 18.83], [-1.88, -6.97, 19.15], [1.45, -9.97, 18.47], [-2.08, -3.11, 31.67], [-4.2, -4.44, 31.11], [-0.04, -5.78, 31.1], [-2.15, -5.06, 29.86], [-4.3, -4.37, 28.65], [-0.18, -5.68, 28.42], [-1.27, -3.38, 28.16], [1.79, -6.3, 26.95], [-0.35, -5.61, 25.79], [-1.43, -3.31, 25.51], [-3.55, -4.62, 25.23], [0.56, -3.94, 24.05], [-1.59, -3.22, 22.85], [-3.69, -4.58, 22.64], [0.4, -5.85, 22.35], [-1.74, -5.13, 21.13], [-3.89, -4.48, 20.02], [0.18, -5.76, 19.8], [-0.61, -3.53, 19.06], [-4.22, -6.39, 18.45]], "largest_force_eV_per_A": 0.027}, "run_times": ["structure search with the learned potential PET-MAD and D3 (124 atoms): 178 s on 16 vCPUs (AMD EPYC).", "r²SCAN+rVV10 relaxation of a slab in our DFT code, 7 runs (60 to 124 atoms): 65 to 792 s each on 16 vCPUs (Intel Xeon).", "r²SCAN+rVV10 single point of a slab in our DFT code, 7 runs (60 to 124 atoms): 35 to 674 s each on 16 vCPUs (AMD EPYC, Intel Xeon)."]}